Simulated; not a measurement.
{"series": "RuCl2(CO)3* + Zn* → RuCl(CO)3* + ZnCl* on Ru(0001)", "what_changes": "the layer that covers the face", "about": "These values are gathered from the members' own records, and the series may have further members that aren't given here. A pair of members is compared in the methods that have both. The methods disagree on it if two put it in opposite orders, each by more than any stated margin, and it's otherwise too close to tell if one is within that margin. Signs are counted likewise. A percentage is null where the mean size is within the margin. Agreement between methods doesn't show that they're right.", "quantities": [{"quantity": "the top above the reactants, in eV", "methods_and_checks": ["Plane-wave PAW DFT. rev-vdW-DF2 made the structures and vibrations, from starts that learned potentials proposed, and r²SCAN+rVV10, optB88-vdW and RPBE are single points on those structures. optB88-vdW is close kin to rev-vdW-DF2, so their agreement shows little. RPBE has no dispersion, so it binds large fragments too weakly, to the slab and to each other. A star marks what is adsorbed. Energies are electronic, with no zero-point energy unless they say so. PET-MAD ran with D3 dispersion. A covered cell keeps its whole layer, and no barrier to getting through that is counted. Against 15 barriers of small molecules on Ru, Rh, Ir and NiAl, derived from measurements (three are those of functionals that match molecular beams, one of them RPBE), the mean absolute error was 0.41 eV (46% of the mean size) in rev-vdW-DF2, 0.50 (55%) in r²SCAN+rVV10, 0.35 (39%) in optB88-vdW and 0.16 (18%) in RPBE. On average rev-vdW-DF2 put the 7 from the gas 0.56 eV (77%) too low, the 5 splittings on the surface 0.29 eV (31%) too low and the 3 recombinations 0.28 eV (22%) too high. In rev-vdW-DF2, 29 differences between them of over 0.2 eV (0.87 on average) were 58% off, and 86% had the right sign. So rev-vdW-DF2 missed our pass mark (0.2 eV and 25%, with differences under 50% off and 85% right in sign). RPBE met it. Trends between faces are barely tested. No measured case had a halogen, a precursor or a large ligand, or was on Mo or a silicide. That check is of clean faces. Among spectators only two values were checked, water's binding among O on Ru and CO's barrier to burning among O on Rh (with 0.44 of a layer, against the measured 0.5), and the mean absolute error was 0.18 eV (20% of the mean size) in rev-vdW-DF2, 0.33 (37%) in r²SCAN+rVV10, 0.18 (21%) in optB88-vdW and 0.27 (30%) in RPBE. These are too few for a pass."], "members": [{"member": "none", "note": "On the lowest proposed path DFT couldn't converge this step's saddle, so the barrier is only an estimate, which may be too high or too low.", "rev-vdW-DF2": 0.44, "r²SCAN+rVV10": 0.41, "optB88-vdW": 0.42, "RPBE": 0.43}, {"member": "Zn*, 25 in the cell, or 15.7 a nm²", "note": "Its own record lists doubts.", "rev-vdW-DF2": 0.03, "r²SCAN+rVV10": 0.02, "optB88-vdW": 0.06, "RPBE": 0.18}], "agreement": {"margin": 0.05, "all methods but RPBE": {"on_each_member's_sign": {"agree": 1, "disagree": 0, "too_close_to_tell": 1}, "on_each_pair's_order": {"agree": 1, "disagree": 0}}, "all methods": {"on_each_member's_sign": {"agree": 1, "disagree": 0, "too_close_to_tell": 1}, "on_each_pair's_order": {"agree": 1, "disagree": 0}}, "r²SCAN+rVV10 against rev-vdW-DF2": {"on_each_member's_sign": {"agree": 1, "disagree": 0, "too_close_to_tell": 1}, "on_each_pair's_order": {"agree": 1, "disagree": 0}, "mean_difference": -0.02, "mean_absolute_difference_as_percent_of_the_mean_size": 8.5, "mean_absolute_difference_in_changes_between_members_as_percent_of_their_mean_size": 4.9}, "optB88-vdW against rev-vdW-DF2": {"on_each_member's_sign": {"agree": 1, "disagree": 0, "too_close_to_tell": 1}, "on_each_pair's_order": {"agree": 1, "disagree": 0}, "mean_difference": 0.005, "mean_absolute_difference_as_percent_of_the_mean_size": 10.6, "mean_absolute_difference_in_changes_between_members_as_percent_of_their_mean_size": 12.2}, "RPBE against rev-vdW-DF2": {"on_each_member's_sign": {"agree": 1, "disagree": 0, "too_close_to_tell": 1}, "on_each_pair's_order": {"agree": 1, "disagree": 0}, "mean_difference": 0.07, "mean_absolute_difference_as_percent_of_the_mean_size": 34.0, "mean_absolute_difference_in_changes_between_members_as_percent_of_their_mean_size": 39.0}}}]}